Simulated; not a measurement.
{"formula": "SrYZn10", "space_group": "Pmmm", "property": "optical response and colour of a metal", "method": {"name": "r²SCAN", "program": "dft", "known_error": "In our tests on 21 metals, its reflectance near 633 nm missed the measured one by 4 percentage points in the median, but by 19 to 28 in copper, TiN and AuAl₂, and in an earlier test by 38 in VN."}, "notes": ["The spectrum is that of independent particles, without local fields or spin–orbit coupling. The free electrons' damping isn't calculated, but taken as 0.1 eV. The transitions between bands are smeared by 0.1 eV, and their lifetimes, which would smooth peaks and dips, are left out.", "A reflectance is a flat surface's at normal incidence, and the colour is that of its mirror reflection in daylight. They and ε are means over polarisations. The film is free-standing and has that mean ε, and the sunlight is AM1.5G. The sphere is far smaller than the wavelength, and a value for a range is a mean over photon energy.", "The lowest plasmon is taken as the first energy at which ε₁ rises through zero with an ε₂ under 2, or under 5 if that zero is sharp. The strongest peak of energy loss can lie far higher. Over 8 eV ε₁ often grazes zero, so the plasmon can be many eV wide, and another zero could have counted. Its energy hasn't been tested against measurement."], "values": {"unscreened_plasma_energy_of_free_electrons_eV": 5.17, "least_unscreened_plasma_energy_over_polarisations_eV": 4.52, "polarisation_of_plasmon_and_onset": "along a", "lowest_plasmon_eV": 11.71, "interband_onset_eV": null, "reflectance_percent": {"450 nm": 62, "550 nm": 57, "633 nm": 59, "650 nm": 59}, "permittivity_at_633_nm": {"ε1": -1.6, "ε2": 26}, "interband_ε2": {"0.5 eV": 71, "0.75 eV": 29, "1 eV": 18, "1.25 eV": 16, "1.5 eV": 21, "2 eV": 25, "3 eV": 18, "5 eV": 5.3}, "plasmonic_quality_−ε1/ε2_at_633_nm": 0.06, "colour_CIELAB": {"L*": 81, "a*": 3, "b*": -3, "C*": 4}, "sunlight_absorbed_by_an_opaque_piece_percent": 37, "daylight_through_a_10_nm_film_percent": 18, "width_of_hyperbolic_range_eV": 0.0, "absorption_of_a_small_sphere_in_water_um2_per_um3": {"400 to 700 nm": 12, "700 to 1350 nm": 6.0}, "mean_interband_ε2_from_800_to_2500_nm": 26}, "structure": {"cell": {"a": 4.165, "b": 5.376, "c": 9.285}, "sites": [["Sr", "1a", 0, 0, 0], ["Y", "1g", 0, 0.5, 0.5], ["Zn", "1d", 0.5, 0, 0.5], ["Zn", "1f", 0.5, 0.5, 0], ["Zn", "2q", 0, 0, 0.3381], ["Zn", "2r", 0, 0.5, 0.1719], ["Zn", "4v", 0.5, 0.2572, 0.2604]], "relaxed_in": "r²SCAN", "starting_structure": "a guess, made by putting other elements into a known structure and scaling its cell"}, "ground_state": {"method": "r²SCAN", "program": "dft", "energy_above_hull_meV_per_atom": 12, "magnetic_order": "none"}, "notes_on_the_results": {"notes": ["The free electrons' plasma energy is 5.17 eV (5.9 along a, 5.0 along b and 4.5 along c). The plasmon is given for light polarised along a, where the crystal conducts best. That polarisation's ε₁ first rises through zero at 1.52 eV, but with an ε₂ of 19 that is too damped to count as a plasmon. The lowest zero that is sharp, or has little loss, is the plasmon at 11.71 eV.", "Up to 8 eV, the mean ε₂ of the transitions between bands has a local peak of 27 at 1.8 eV. For light polarised along a, the ε₂ of the transitions between bands is already over 1 at 0.3 eV, the lowest energy that is looked at, so no onset is given. A clear window, in which it stays under 1 just above the plasmon, is looked for only where the plasmon lies under 5 eV.", "Between 0.5 and 5 eV, a small sphere of it in water absorbs with its most prominent peak at 1.28 eV, where its cross-section for each volume is 8.0 μm² per μm³ and ε is −3.1 + 15i for the polarisation that absorbs most. By 5 eV that cross-section has risen further, to 88. The sphere's plasmon needs ε₁ near −3.5 and a small ε₂.", "From 1.30 eV to 1.52 eV, ε₁ is negative for one polarisation and positive for another, and that is the widest of several such stretches. But to count as hyperbolic it has to be larger in size than ε₂ in both, and no such range is 0.05 eV wide. Within that stretch it comes nearest at 1.38 eV, where ε is −3.4 + 20i along a, 3.8 + 20i along b and 2.6 + 17i along c."]}, "run_times": {"this_property": ["r²SCAN single point with independent-particle optics (12 atoms, 288 k-points, 144-point k-mesh for the optics, 144 bands, k·p interpolation between the k-points): 2.1 min on 4 vCPUs (AMD EPYC)."]}}